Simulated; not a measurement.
{"formula": "C8H8CdN4S2", "space_group": "C2/c", "property": "one free layer's structure and bands, and the energy to peel it off the crystal", "method": {"name": "r²SCAN+rVV10, with HSE06 for the gap that is marked so", "program": "dft", "known_error": "In our tests its exfoliation energies lay within the wide scatter of measurements for three crystals and 35% under the one measurement for a fourth, the gaps of 11 monolayers were on average a fifth narrower than tunnelling spectra give on a substrate (which itself narrows them), and the ionisation energies of three dichalcogenides were within 0.15 eV of the usual values on a substrate, so that with the narrow gaps their affinities came out 0.4 to 0.6 eV too large, while wide-gap BN's ionisation energy was 1.5 eV too small. Those tests were all without HSE06."}, "notes": ["The layers touch through hydrogen atoms and may be held by hydrogen bonds, which hold none of the crystals in our tests.", "Here k is in the reciprocal vectors of the layer's cell.", "The layer's values leave out spin–orbit coupling.", "The shortest contact between the crystal's layers is H–S.", "The layer was relaxed with about 14 Å of vacuum between its images, keeping its symmetry, and wasn't tested for distortions or unstable vibrations. Its cell is converged to about 0.3% by its stress, with any steps made between relaxations in fixed cells.", "The space group and the ground state are the bulk crystal's, as are the sizes of the errors in the later notes, though their warnings about the method hold for the layer too.", "The remaining notes are on the crystal's structure and ground state.", "The gap in r²SCAN+rVV10 is typically 20 to 30% too narrow, by our tests."], "caution": "Some of these results are doubtful; see the notes after them.", "values": {"exfoliation_energy_meV_per_Å2": 17.5, "exfoliation_energy_meV_per_atom": 32, "layer_band_gap_eV": 3.86, "layer_gap_is_direct": null, "layer_least_direct_gap_eV": 3.87, "layer_least_direct_gap_at": "Γ", "layer_band_gap_hse06_eV": 4.59, "layer_ionisation_energy_eV": 5.74, "layer_electron_affinity_eV": 1.88, "layer_magnetic_order": "none", "layer_thickness_between_outermost_nuclei_Å": 6.25, "layer_strain_when_freed_percent": {"least": -3.0, "greatest": 2.9}, "layer_spacing_in_the_crystal_Å": 6.38, "shortest_contact_between_layers_Å": 2.55}, "structure": {"free_layer": {"layer_group_in_its_standard_setting": "p112/a", "cell": {"a": 8.506, "b": 10.467, "gamma": 107.59}, "columns": ["element", "x", "y", "height_Å"], "atoms": [["Cd", 0.25, 0.75, -0.611], ["Cd", 0.75, 0.25, 0.611], ["C", 0.25, 0.25, -2.043], ["C", 0.5455, 0.0193, -1.666], ["C", 0.9545, 0.4807, -1.666], ["C", 0.1036, 0.1921, -1.361], ["C", 0.3964, 0.3079, -1.361], ["C", 0.75, 0.75, -0.735], ["C", 0.6046, 0.691, -0.035], ["C", 0.8954, 0.809, -0.035], ["C", 0.1046, 0.191, 0.035], ["C", 0.3954, 0.309, 0.035], ["C", 0.25, 0.25, 0.735], ["C", 0.6036, 0.6921, 1.361], ["C", 0.8964, 0.8079, 1.361], ["C", 0.0455, 0.5193, 1.666], ["C", 0.4545, 0.9807, 1.666], ["C", 0.75, 0.75, 2.043], ["N", 0.6456, 0.0943, -1.005], ["N", 0.8544, 0.4057, -1.005], ["N", 0.0448, 0.8653, -0.736], ["N", 0.4552, 0.6347, -0.736], ["N", 0.5448, 0.3653, 0.736], ["N", 0.9552, 0.1347, 0.736], ["N", 0.1456, 0.5943, 1.005], ["N", 0.3544, 0.9057, 1.005], ["H", 0.25, 0.25, -3.126], ["H", 0.5115, 0.3502, -1.892], ["H", 0.9885, 0.1498, -1.892], ["H", 0.75, 0.75, -1.821], ["H", 0.0283, 0.8823, -1.715], ["H", 0.4717, 0.6177, -1.715], ["H", 0.1176, 0.9512, -0.314], ["H", 0.3824, 0.5488, -0.314], ["H", 0.6176, 0.4512, 0.314], ["H", 0.8824, 0.0488, 0.314], ["H", 0.5283, 0.3823, 1.715], ["H", 0.9717, 0.1177, 1.715], ["H", 0.25, 0.25, 1.821], ["H", 0.0115, 0.8502, 1.892], ["H", 0.4885, 0.6498, 1.892], ["H", 0.75, 0.75, 3.126], ["S", 0.0906, 0.5852, -2.611], ["S", 0.4094, 0.9148, -2.611], ["S", 0.5906, 0.0852, 2.611], ["S", 0.9094, 0.4148, 2.611]], "relaxed_in": "r²SCAN+rVV10"}, "bulk_crystal": {"cell": {"a": 10.548, "b": 12.759, "c": 8.339, "beta": 104.73}, "sites": [["Cd", "4e", 0, 0.2109, 0.25], ["C", "4e", 0, 0.5774, 0.25], ["C", "4e", 0, 0.7951, 0.25], ["C", "8f", 0.0597, 0.2597, 0.8937], ["C", "8f", 0.0596, 0.369, 0.8945], ["C", "8f", 0.2311, 0.3813, 0.4633], ["N", "8f", 0.1156, 0.204, 0.042], ["N", "8f", 0.1539, 0.3344, 0.3633], ["H", "4e", 0, 0.4926, 0.25], ["H", "4e", 0, 0.8801, 0.25], ["H", "8f", 0.1047, 0.4111, 1.0077], ["H", "8f", 0.1349, 0.1275, 0.0218], ["H", "8f", 0.1986, 0.2382, 0.1113], ["S", "8f", 0.1631, 0.0513, 0.3978]], "relaxed_in": "r²SCAN+rVV10", "starting_structure": "a measured one from the Crystallography Open Database"}}, "ground_state": {"method": "r²SCAN+rVV10", "program": "dft", "energy_above_hull_meV_per_atom": 189, "magnetic_order": "none"}, "notes_on_the_results": {"notes": ["The layer's gap comes out indirect, with its valence top at Γ and its conduction bottom at a point near k = (0.22, −0.12), but by under 0.1 eV, too little for the method to settle.", "In HSE06, by the DFT code, at the same positions and without spin–orbit coupling, the layer's gap is 4.59 eV, direct or nearly so. The crystal's gap in HSE06 is 4.37 eV."]}, "run_times": {"this_property": ["r²SCAN+rVV10 single point, 2 runs (46 atoms): 14 s (45 k-points) and 15 s (9 k-points, cell with vacuum) on 16 vCPUs (AMD EPYC).", "r²SCAN+rVV10 relaxation in a fixed cell, 5 runs (46 atoms, 9 k-points, cell with vacuum): from 27 s (6 steps) to 38 s (9 steps) on 16 vCPUs (AMD EPYC), summing to 2.5 min.", "r²SCAN+rVV10 relaxation in a fixed cell, 5 runs (46 atoms): from 19 s (9 k-points, cell with vacuum, 6 steps) to 67 s (45 k-points, 16 steps) on 16 vCPUs (AMD EPYC), summing to 3.5 min.", "r²SCAN+rVV10 single point, 17 runs (46 atoms): from 12 s to 19 s (both of those: 45 k-points) on 16 vCPUs (AMD EPYC), summing to 4.4 min.", "r²SCAN+rVV10 single point with band energies, 3 runs (46 atoms, 9 k-points, cell with vacuum): from 31 s (bands at 20 k-points) to 43 s (bands at 31 k-points) on 16 vCPUs (AMD EPYC), summing to 1.9 min.", "HSE06 single point with band energies (46 atoms, 4 k-points, bands at 2 k-points, cell with vacuum): 43 s on 32 vCPUs (AMD EPYC).", "HSE06 single point (46 atoms, 12 k-points): 21 s on 16 vCPUs (AMD EPYC).", "Together these used 3.9 vCPU-hours."]}}